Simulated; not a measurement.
{"formula": "CaAl2O4", "space_group": "P2_1/m", "property": "point defect", "of": {"defect": "interstitial O"}, "method": {"name": "HSE06 supercell at one k-point, with the atoms held where r²SCAN left them after a search in PBEsol, and corrected for its size", "program": "VASP 6.6.1, with our DFT code for the band gap and the permittivities, and pydefect 0.10.1 for the correction", "known_error": "This sort of defect wasn't checked systematically, but donors' levels deeper than 0.1 eV were 0.3 eV from measured ones on average, and anion vacancies' 0.5 eV."}, "notes": ["Charges from +2 to −2 were calculated, in a supercell of 112 atoms whose images lie 11.0 Å apart. There, at one mean-value k-point, away from Γ, VASP relaxed 16 defect structures with PBEsol, and then, with r²SCAN, the best at each charge that the defect held. A relaxation stops, often at its first step in the second functional, once it is predicted to gain under 4 meV more in the first or 8 meV in the second, and that gain is counted. One that runs out of steps may have up to 50 meV left. The size correction (after Kumagai and Oba) uses a static permittivity of 8.9 to 10.4 by axis.", "Each charge's spin was chosen in PBEsol, at a k-point that splits degenerate levels, so a higher one may be the true one. Only its likeliest places were calculated, so a lower one may have been missed. Only the nearest neighbours are listed, so longer bonds may be left out.", "The remaining notes are on the crystal's structure and ground state.", "The gap in r²SCAN is typically 20 to 30% too narrow, by our tests."], "caution": "Some of these results are doubtful; see the notes after them.", "structure": {"cell": {"a": 5.559, "b": 3.762, "c": 7.052, "beta": 101.4}, "sites": [["Ca", "2e", 0.2312, 0.25, 0.4282], ["Al", "2e", 0.3464, 0.25, 0.8712], ["Al", "2e", 0.8442, 0.25, 0.8877], ["O", "2e", 0.0424, 0.25, 0.6969], ["O", "2e", 0.1433, 0.25, 0.0746], ["O", "2e", 0.5568, 0.25, 0.6934], ["O", "2e", 0.6421, 0.25, 0.0715]], "relaxed_in": "r²SCAN", "starting_structure": "a calculated one from the Materials Project"}, "values": {"host_band_gap_eV": 6.88, "stable_charges": [1, 0, -1, -2], "further_charges_may_be_stable": true, "transition_levels": [{"charges": "+1/0", "above_valence_band_eV": 0.79, "below_conduction_band_eV": 6.09}, {"charges": "0/-1", "above_valence_band_eV": 2.93, "below_conduction_band_eV": 3.95}, {"charges": "-1/-2", "above_valence_band_eV": 3.76, "below_conduction_band_eV": 3.12}]}, "ground_state": {"method": "r²SCAN", "program": "our DFT code", "energy_above_hull_meV_per_atom": 0, "magnetic_order": "none"}, "notes_on_the_results": {"notes": ["VASP then ran HSE06 on five of the defect's structures and on the perfect cell, with the atoms held. Those are the states that were stable in r²SCAN or might become so, and the hybrid hasn't tested any other charge. The valence-band top is the perfect cell's highest level, moved by r²SCAN's step from its k-point to the true top, and the gap of 6.9 eV is HSE06's by our DFT code.", "The study in r²SCAN has these doubts. At a charge of +2, but for the move of the valence-band top to HSE06's, holes are bound hardly more deeply than in the perfect crystal, if at all, and may lie on the host. So that charge isn't counted. Whether a charge more positive than +1 is stable isn't known, since that turns on an energy that this method can't give. The hybrid ran only on its structures, so a level beside a charge of +2 isn't settled here either.", "As the Fermi level rises through the gap, the defect's charge goes from +1 to 0, then −1, then −2. (+1/0) lies 0.79 eV above the valence-band top and 6.09 eV below the conduction-band bottom. (0/−1) lies 2.93 eV above the valence-band top and 3.95 eV below the conduction-band bottom. (−1/−2) lies 3.76 eV above the valence-band top and 3.12 eV below the conduction-band bottom.", "Counting from the valence-band top, the study from r²SCAN's energies, in the same gap, has (+2/+1) at 0.05 eV; (+1/0) at 1.12 eV; (0/−1) at 2.69 eV; (−1/−2) at 3.82 eV. Not all of that study's levels are settled.", "At a charge of −2, it has 4 Ca at 2.15 to 2.40 Å, 7 O at 2.42 to 2.62 Å and 2 Al at 2.55 Å. At a charge of −1, with one unpaired electron and 83% of the atoms' spin on one O, it has 4 Ca at 2.22 to 2.54 Å, 7 O at 2.33 to 2.60 Å and 2 Al at 2.70 Å. At a charge of 0, it has 1 O at 1.46 Å. At a charge of +1, with one unpaired electron and 61% of the atoms' spin on two O, it has 1 O at 1.40 Å.", "At a charge of +1, HSE06 leaves a force of 1.3 eV/Å, net of any in the perfect cell, on an atom, so that state might gain up to some tenths of an eV by relaxing.", "HSE06 often makes so wide a gap too narrow, by a few tenths of an eV or, in the widest, by over 2 eV, so levels may lie further from one edge or both than is given, and one just inside the true gap may be missed."]}, "run_times": {"this_property": ["Our DFT code, r²SCAN single point (14 atoms, 60 k-points): 4 s on 4 vCPUs (AMD EPYC).", "Our DFT code, HSE06 single point with band energies (14 atoms, 36 k-points, bands at 4 k-points): 27 s on 16 vCPUs (AMD EPYC).", "Our DFT code, r²SCAN single point with band energies (14 atoms, 128 k-points, bands at 4 k-points): 10 s on 4 vCPUs (AMD EPYC).", "Our DFT code, r²SCAN DFPT Γ-point phonons, permittivity and Born charges with their ground state (14 atoms, 60 k-points, further k-points of its own for the field's response): 17 s on 16 vCPUs (AMD EPYC).", "pydefect, finite-size charge corrections, 19 runs: 1 to 3 s each on 4 vCPUs (AMD EPYC), summing to 37 s.", "Its runs, timed or not, include those on the perfect crystal, and the semilocal search for the defect's structures."]}}